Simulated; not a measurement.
{"formula": "RhZnGa2", "space_group": "Cmcm", "property": "electric field gradients and quadrupole couplings", "method": {"name": "r²SCAN", "program": "dft", "known_error": "In our tests on 74 crystals, 83 quadrupole couplings of various elements lay typically 10% from the measured ones, and within 25% four times in five, though small ones can be far off."}, "notes": ["The gradients are for atoms at rest. Vzz is the tensor's principal value of largest size. A coupling is the size of eQVzz/h, for the isotope's tabulated quadrupole moment Q (Stone, IAEA, INDC(NDS)-0833, 2021)."], "caution": "Some of these results are doubtful; see the notes after them.", "structure": {"cell": {"a": 3.109, "b": 9.494, "c": 8.122}, "sites": [["Rh", "4c", 0, 0.2408, 0.25], ["Zn", "4c", 0, 0.9634, 0.25], ["Ga", "8f", 0, 0.3661, 0.5354]], "relaxed_in": "r²SCAN", "starting_structure": "a calculated one from the Alexandria database"}, "values": {"sites": {"Rh": {"Vzz_1e21_V_per_m2": 4.85, "asymmetry": 0.07}, "Zn": {"Vzz_1e21_V_per_m2": -7.47, "asymmetry": 0.35, "isotope": "67Zn", "quadrupole_coupling_size_MHz": 22.0, "highest_NQR_line_MHz": 6.46}, "Ga": {"Vzz_1e21_V_per_m2": -5.99, "asymmetry": 0.27, "Vzz_axis": "at 40° to its shortest bond (to Rh)", "isotope": "69Ga", "quadrupole_coupling_size_MHz": 24.8, "highest_NQR_line_MHz": 12.5}}}, "ground_state": {"method": "r²SCAN", "program": "dft", "energy_above_hull_meV_per_atom": 53, "magnetic_order": "none"}, "notes_on_the_results": {"notes": ["By Löwdin's projections, Ga's p orbital along the axis of Vzz holds 0.90 electrons, and the two across it 0.73 each on average. These counts move charge from anions to cations, so they compare only between sites with like neighbours, and to about 0.03 electron. In our tests an imbalance of under 0.2 electron followed the gradient poorly.", "At Rh and Zn, a coarser mesh of k-points may change the gradient by up to a quarter, or by 0.04 × 10²¹ V/m² where it is small."]}, "run_times": {"this_property": ["r²SCAN single point with electric field gradients, 2 runs (8 atoms): 14 s (1,680 k-points) and 17 s (3,402 k-points) on 16 vCPUs (AMD EPYC).", "r²SCAN single point (8 atoms, 800 k-points): 33 s on 4 vCPUs (AMD EPYC).", "Together these used 10 vCPU-minutes."]}}